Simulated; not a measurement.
{"material": "amorphous Ta₀.₅Y₀.₅O₁.₄₅N₀.₃₆ on 4H-SiC", "family": "amorphous insulators on GaN and silicon carbide", "design": {"channel": "4H-SiC", "host": "Ta", "guest": "Y", "share": 0.5, "nitrogen": 0.2}, "what": "one periodic stack of amorphous Ta₀.₅Y₀.₅O₁.₄₅N₀.₃₆ and 4H-SiC(0001), with two interfaces", "formula": "Ta16Y16C120H24N14O55Si120", "method": "Quenched from the melt with the learned potential PET-MAD, and partly relaxed in r²SCAN with the channel's inner planes held. The barriers use this stack's line-up, HSE06 edges for the channel, and dielectric-dependent PBE0 edges for the vibrating glass. The channel is two mirrored halves, whose backs are capped with hydrogen and face each other across a gap.", "check_against_measurements": {"summary": "Barriers for holes were compared with 18 photoemission values from three groups, mostly of simple oxides on GaN. A change of insulator within one group's values was 0.63 eV off, against 1.03 eV for predicting no change, but among the metal oxides alone it was hardly better than predicting no change. Barriers for electrons failed the same check (1.6 eV off, no better than no change), and oxynitrides, the interface's own dipole and the other properties are unchecked.", "properties": {"barrier for holes": {"bar": "missed, with an error in a change of 0.63 eV, where 0.5 was allowed and predicting no change gives 1.03", "least_change_taken_as_resolved": "0.65 eV"}}, "failed": {"barrier for electrons": "an error in a change of 1.63 eV, against a bar of 0.50 and 1.60 for predicting no change"}}, "known_limit": "Against 12 measured cases on GaN and SiC, ten of this method's conduction edges were within about 0.8 eV, as often high as low. MgO's was about 3 eV too low, and that of an oxide of Al and Ti 1.5 eV too high. So a change in the barrier for electrons between insulators was no better than predicting none.", "caveats": ["By our own rule, a cell is partly crystallised if its cations' strongest Bragg peak is over half a perfect crystal's. Glassy ones have 0.15 to 0.4 of it, and some lie between.", "The hybrid's gaps of these glasses can miss those of real films by about 2 eV either way. Silica's is 9.9 eV against a measured 8.9 (Afanas'ev and Stesmans, 2000), and MgO's barriers on GaN are 2.3 eV for holes and 0.1 for electrons, against a measured 1.2 and 2.8 (Supardan and colleagues, 2019)."], "quench_ps": 13.8, "partly_crystallised": false, "strongest_bragg_peak_of_the_cations": 0.307, "barriers_ev": {"electrons": 0.417, "holes": 1.091}, "r2scan_gap_at_one_k_point_ev": 1.843, "largest_force_left_ev_angstrom": 0.297, "structure_from_learned_potential": {"lattice_angstrom": [[9.228, 5.328, 0.0], [-9.228, 5.328, 0.0], [0.0, 0.0, 44.018]], "sites_fractional": [["Si", 0.0002, 0.5011, 0.622], ["Si", 0.1611, 0.8336, 0.6238], ["Si", 0.997, 0.0026, 0.6224], ["Si", 0.1661, 0.3322, 0.6224], ["Si", 0.3326, 0.6672, 0.6228], ["Si", 0.3304, 0.1666, 0.6242], ["Si", 0.5014, 0.4988, 0.6239], ["Si", 0.6641, 0.8329, 0.6244], ["Si", 0.498, 0.0, 0.6227], ["Si", 0.6665, 0.3276, 0.6216], ["Si", 0.8302, 0.6621, 0.6235], ["Si", 0.8309, 0.1654, 0.621], ["C", 0.1664, 0.6689, 0.6087], ["C", 0.3306, 0.9998, 0.6097], ["C", 0.1654, 0.1662, 0.6083], ["C", 0.3338, 0.5, 0.609], ["C", 0.4985, 0.8334, 0.609], ["C", 0.4992, 0.3314, 0.609], ["C", 0.6657, 0.6665, 0.6095], ["C", 0.8302, 0.9987, 0.6083], ["C", 0.6645, 0.1622, 0.6073], ["C", 0.8323, 0.4982, 0.6083], ["C", 0.9955, 0.833, 0.6092], ["C", 0.9991, 0.3328, 0.6083], ["Si", 0.1668, 0.6675, 0.5656], ["Si", 0.3328, 0.0001, 0.566], ["Si", 0.1667, 0.1666, 0.5654], ["Si", 0.3337, 0.5, 0.5657], ["Si", 0.4998, 0.8333, 0.5657], ["Si", 0.4995, 0.333, 0.5658], ["Si", 0.6664, 0.6666, 0.566], ["Si", 0.8325, 0.9993, 0.5654], ["Si", 0.666, 0.1655, 0.5648], ["Si", 0.8332, 0.5, 0.5654], ["Si", 0.9991, 0.8332, 0.5658], ["Si", 0.9999, 0.3332, 0.5652], ["C", 0.1667, 0.5, 0.5512], ["C", 0.3333, 0.8333, 0.5512], ["C", 0.1667, 1.0, 0.5512], ["C", 0.3333, 0.3333, 0.5512], ["C", 0.5, 0.6667, 0.5512], ["C", 0.5, 0.1667, 0.5512], ["C", 0.6667, 0.5, 0.5512], ["C", 0.8333, 0.8333, 0.5512], ["C", 0.6667, 1.0, 0.5512], ["C", 0.8333, 0.3333, 0.5512], ["C", 0.0, 0.6667, 0.5512], ["C", 0.0, 0.1667, 0.5512], ["Si", 0.1667, 0.5, 0.5082], ["Si", 0.3333, 0.8333, 0.5082], ["Si", 0.1667, 1.0, 0.5082], ["Si", 0.3333, 0.3333, 0.5082], ["Si", 0.5, 0.6667, 0.5082], ["Si", 0.5, 0.1667, 0.5082], ["Si", 0.6667, 0.5, 0.5082], ["Si", 0.8333, 0.8333, 0.5082], ["Si", 0.6667, 1.0, 0.5082], ["Si", 0.8333, 0.3333, 0.5082], ["Si", 0.0, 0.6667, 0.5082], ["Si", 0.0, 0.1667, 0.5082], ["C", 0.1667, 0.6667, 0.4938], ["C", 0.3333, 0.0, 0.4938], ["C", 0.1667, 0.1667, 0.4938], ["C", 0.3333, 0.5, 0.4938], ["C", 0.5, 0.8333, 0.4938], ["C", 0.5, 0.3333, 0.4938], ["C", 0.6667, 0.6667, 0.4938], ["C", 0.8333, 0.0, 0.4938], ["C", 0.6667, 0.1667, 0.4938], ["C", 0.8333, 0.5, 0.4938], ["C", 0.0, 0.8333, 0.4938], ["C", 0.0, 0.3333, 0.4938], ["Si", 0.1667, 0.6667, 0.451], ["Si", 0.3333, 0.0, 0.451], ["Si", 0.1667, 0.1667, 0.451], ["Si", 0.3333, 0.5, 0.451], ["Si", 0.5, 0.8333, 0.451], ["Si", 0.5, 0.3333, 0.451], ["Si", 0.6667, 0.6667, 0.451], ["Si", 0.8333, 0.0, 0.451], ["Si", 0.6667, 0.1667, 0.451], ["Si", 0.8333, 0.5, 0.451], ["Si", 0.0, 0.8333, 0.451], ["Si", 0.0, 0.3333, 0.451], ["C", 1.0, 0.5, 0.4368], ["C", 0.1667, 0.8333, 0.4368], ["C", 0.0, 0.0, 0.4368], ["C", 0.1667, 0.3333, 0.4368], ["C", 0.3333, 0.6667, 0.4368], ["C", 0.3333, 0.1667, 0.4368], ["C", 0.5, 0.5, 0.4368], ["C", 0.6667, 0.8333, 0.4368], ["C", 0.5, 1.0, 0.4368], ["C", 0.6667, 0.3333, 0.4368], ["C", 0.8333, 0.6667, 0.4368], ["C", 0.8333, 0.1667, 0.4368], ["Si", 1.0, 0.5, 0.3938], ["Si", 0.1667, 0.8333, 0.3938], ["Si", 0.0, 0.0, 0.3938], ["Si", 0.1667, 0.3333, 0.3938], ["Si", 0.3333, 0.6667, 0.3938], ["Si", 0.3333, 0.1667, 0.3938], ["Si", 0.5, 0.5, 0.3938], ["Si", 0.6667, 0.8333, 0.3938], ["Si", 0.5, 1.0, 0.3938], ["Si", 0.6667, 0.3333, 0.3938], ["Si", 0.8333, 0.6667, 0.3938], ["Si", 0.8333, 0.1667, 0.3938], ["C", 0.1667, 0.6667, 0.3794], ["C", 0.3333, 0.0, 0.3794], ["C", 0.1667, 0.1667, 0.3794], ["C", 0.3333, 0.5, 0.3794], ["C", 0.5, 0.8333, 0.3794], ["C", 0.5, 0.3333, 0.3794], ["C", 0.6667, 0.6667, 0.3794], ["C", 0.8333, 0.0, 0.3794], ["C", 0.6667, 0.1667, 0.3794], ["C", 0.8333, 0.5, 0.3794], ["C", 0.0, 0.8333, 0.3794], ["C", 0.0, 0.3333, 0.3794], ["H", 0.1667, 0.6667, 0.3551], ["H", 0.3333, 0.0, 0.3551], ["H", 0.1667, 0.1667, 0.3551], ["H", 0.3333, 0.5, 0.3551], ["H", 0.5, 0.8333, 0.3551], ["H", 0.5, 0.3333, 0.3551], ["H", 0.6667, 0.6667, 0.3551], ["H", 0.8333, 0.0, 0.3551], ["H", 0.6667, 0.1667, 0.3551], ["H", 0.8333, 0.5, 0.3551], ["H", 0.0, 0.8333, 0.3551], ["H", 0.0, 0.3333, 0.3551], ["Si", 0.9989, 0.5066, 0.9995], ["Si", 0.1656, 0.8337, 0.0008], ["Si", 0.0044, 0.0016, 0.9988], ["Si", 0.1694, 0.337, 0.9988], ["Si", 0.3363, 0.6726, 0.9984], ["Si", 0.3311, 0.1664, 1.0], ["Si", 0.5002, 0.5062, 0.0002], ["Si", 0.6666, 0.8402, 0.9964], ["Si", 0.4977, 0.0049, 0.0016], ["Si", 0.6642, 0.3407, 0.9996], ["Si", 0.8311, 0.6688, 0.999], ["Si", 0.8334, 0.1704, 0.0076], ["C", 0.1678, 0.6679, 0.0139], ["C", 0.3302, 0.0012, 0.0156], ["C", 0.1657, 0.1693, 0.0139], ["C", 0.333, 0.5043, 0.0139], ["C", 0.5021, 0.8376, 0.0136], ["C", 0.4971, 0.3356, 0.0141], ["C", 0.6679, 0.674, 0.0133], ["C", 0.8351, 0.0026, 0.0129], ["C", 0.668, 0.1738, 0.0144], ["C", 0.8323, 0.5036, 0.0141], ["C", 0.9978, 0.8335, 0.0141], ["C", 0.0012, 0.3384, 0.0131], ["Si", 0.1672, 0.6671, 0.057], ["Si", 0.3321, 0.9998, 0.0576], ["Si", 0.1669, 0.1671, 0.0569], ["Si", 0.3336, 0.5009, 0.0568], ["Si", 0.5001, 0.8329, 0.0566], ["Si", 0.4992, 0.3338, 0.057], ["Si", 0.6668, 0.6683, 0.0565], ["Si", 0.8334, 0.9992, 0.0573], ["Si", 0.6666, 0.1682, 0.0581], ["Si", 0.8332, 0.5013, 0.0571], ["Si", 0.9995, 0.8332, 0.057], ["Si", 0.001, 0.335, 0.0576], ["C", 0.1667, 0.5, 0.0714], ["C", 0.3333, 0.8333, 0.0714], ["C", 0.1667, 1.0, 0.0714], ["C", 0.3333, 0.3333, 0.0714], ["C", 0.5, 0.6667, 0.0714], ["C", 0.5, 0.1667, 0.0714], ["C", 0.6667, 0.5, 0.0714], ["C", 0.8333, 0.8333, 0.0714], ["C", 0.6667, 1.0, 0.0714], ["C", 0.8333, 0.3333, 0.0714], ["C", 0.0, 0.6667, 0.0714], ["C", 0.0, 0.1667, 0.0714], ["Si", 0.1667, 0.5, 0.1144], ["Si", 0.3333, 0.8333, 0.1144], ["Si", 0.1667, 1.0, 0.1144], ["Si", 0.3333, 0.3333, 0.1144], ["Si", 0.5, 0.6667, 0.1144], ["Si", 0.5, 0.1667, 0.1144], ["Si", 0.6667, 0.5, 0.1144], ["Si", 0.8333, 0.8333, 0.1144], ["Si", 0.6667, 1.0, 0.1144], ["Si", 0.8333, 0.3333, 0.1144], ["Si", 0.0, 0.6667, 0.1144], ["Si", 0.0, 0.1667, 0.1144], ["C", 0.1667, 0.6667, 0.1287], ["C", 0.3333, 0.0, 0.1287], ["C", 0.1667, 0.1667, 0.1287], ["C", 0.3333, 0.5, 0.1287], ["C", 0.5, 0.8333, 0.1287], ["C", 0.5, 0.3333, 0.1287], ["C", 0.6667, 0.6667, 0.1287], ["C", 0.8333, 0.0, 0.1287], ["C", 0.6667, 0.1667, 0.1287], ["C", 0.8333, 0.5, 0.1287], ["C", 0.0, 0.8333, 0.1287], ["C", 0.0, 0.3333, 0.1287], ["Si", 0.1667, 0.6667, 0.1716], ["Si", 0.3333, 0.0, 0.1716], ["Si", 0.1667, 0.1667, 0.1716], ["Si", 0.3333, 0.5, 0.1716], ["Si", 0.5, 0.8333, 0.1716], ["Si", 0.5, 0.3333, 0.1716], ["Si", 0.6667, 0.6667, 0.1716], ["Si", 0.8333, 0.0, 0.1716], ["Si", 0.6667, 0.1667, 0.1716], ["Si", 0.8333, 0.5, 0.1716], ["Si", 0.0, 0.8333, 0.1716], ["Si", 0.0, 0.3333, 0.1716], ["C", 1.0, 0.5, 0.1858], ["C", 0.1667, 0.8333, 0.1858], ["C", 0.0, 0.0, 0.1858], ["C", 0.1667, 0.3333, 0.1858], ["C", 0.3333, 0.6667, 0.1858], ["C", 0.3333, 0.1667, 0.1858], ["C", 0.5, 0.5, 0.1858], ["C", 0.6667, 0.8333, 0.1858], ["C", 0.5, 1.0, 0.1858], ["C", 0.6667, 0.3333, 0.1858], ["C", 0.8333, 0.6667, 0.1858], ["C", 0.8333, 0.1667, 0.1858], ["Si", 1.0, 0.5, 0.2288], ["Si", 0.1667, 0.8333, 0.2288], ["Si", 0.0, 0.0, 0.2288], ["Si", 0.1667, 0.3333, 0.2288], ["Si", 0.3333, 0.6667, 0.2288], ["Si", 0.3333, 0.1667, 0.2288], ["Si", 0.5, 0.5, 0.2288], ["Si", 0.6667, 0.8333, 0.2288], ["Si", 0.5, 1.0, 0.2288], ["Si", 0.6667, 0.3333, 0.2288], ["Si", 0.8333, 0.6667, 0.2288], ["Si", 0.8333, 0.1667, 0.2288], ["C", 0.1667, 0.6667, 0.2431], ["C", 0.3333, 0.0, 0.2431], ["C", 0.1667, 0.1667, 0.2431], ["C", 0.3333, 0.5, 0.2431], ["C", 0.5, 0.8333, 0.2431], ["C", 0.5, 0.3333, 0.2431], ["C", 0.6667, 0.6667, 0.2431], ["C", 0.8333, 0.0, 0.2431], ["C", 0.6667, 0.1667, 0.2431], ["C", 0.8333, 0.5, 0.2431], ["C", 0.0, 0.8333, 0.2431], ["C", 0.0, 0.3333, 0.2431], ["H", 0.1667, 0.6667, 0.2674], ["H", 0.3333, 0.0, 0.2674], ["H", 0.1667, 0.1667, 0.2674], ["H", 0.3333, 0.5, 0.2674], ["H", 0.5, 0.8333, 0.2674], ["H", 0.5, 0.3333, 0.2674], ["H", 0.6667, 0.6667, 0.2674], ["H", 0.8333, 0.0, 0.2674], ["H", 0.6667, 0.1667, 0.2674], ["H", 0.8333, 0.5, 0.2674], ["H", 0.0, 0.8333, 0.2674], ["H", 0.0, 0.3333, 0.2674], ["Y", 0.5079, 0.7026, 0.6974], ["O", 0.0501, 0.0163, 0.812], ["Y", 0.1643, 0.9547, 0.7667], ["N", 0.2156, 0.6094, 0.8403], ["O", 0.762, 0.0427, 0.7806], ["O", 0.6943, 0.6662, 0.9093], ["Ta", 0.4066, 0.3581, 0.872], ["O", 0.1329, 0.0628, 0.9045], ["N", 0.6055, 0.4815, 0.7715], ["O", 0.0714, 0.1087, 0.7187], ["Y", 0.6954, 0.4522, 0.6923], ["Y", 0.7624, 0.6605, 0.8595], ["N", 0.3288, 0.1943, 0.7847], ["N", 0.7989, 0.475, 0.9074], ["Ta", 0.077, 0.4061, 0.8635], ["Ta", 0.3507, 0.3476, 0.6869], ["O", 0.394, 0.0367, 0.7468], ["O", 0.3345, 0.9657, 0.9137], ["N", 0.5018, 0.4909, 0.6637], ["Y", 0.3035, 0.8944, 0.6987], ["N", 0.696, 0.1528, 0.8437], ["Y", 0.8427, 0.2824, 0.8033], ["O", 0.6565, 0.3617, 0.9632], ["Ta", 0.4919, 0.261, 0.76], ["O", 0.9942, 0.5142, 0.9625], ["O", 0.0482, 0.2163, 0.7716], ["Ta", 0.6654, 0.0906, 0.6916], ["O", 0.0099, 0.9898, 0.962], ["O", 0.5221, 0.9174, 0.7141], ["N", 0.3151, 0.9297, 0.8479], ["Y", 0.5101, 0.6098, 0.8023], ["N", 0.019, 0.3474, 0.7124], ["O", 0.1169, 0.5666, 0.9029], ["O", 0.4643, 0.3118, 0.7171], ["N", 0.5183, 0.5161, 0.8491], ["O", 0.6769, 0.6589, 0.7148], ["N", 0.0286, 0.2542, 0.834], ["O", 0.5243, 0.8442, 0.8196], ["O", 0.2834, 0.4309, 0.7958], ["O", 0.6794, 0.8627, 0.9592], ["Y", 0.9594, 0.8398, 0.691], ["O", 0.73, 0.7554, 0.818], ["O", 0.3303, 0.6649, 0.6606], ["O", 0.6576, 0.8357, 0.6612], ["O", 0.3213, 0.174, 0.6615], ["O", 0.503, 0.0091, 0.6608], ["Ta", 0.726, 0.2513, 0.8815], ["O", 0.4631, 0.3986, 0.9143], ["O", 0.6512, 0.1028, 0.9079], ["N", 0.8023, 0.0418, 0.7134], ["O", 0.1239, 0.8781, 0.7214], ["Y", 0.1114, 0.9564, 0.8595], ["O", 0.0159, 0.5053, 0.6591], ["Ta", 0.155, 0.506, 0.6877], ["Y", 0.4746, 0.1444, 0.8301], ["O", 0.2447, 0.4011, 0.883], ["O", 0.1717, 0.3466, 0.9623], ["O", 0.549, 0.2798, 0.8708], ["Ta", 0.7619, 0.6461, 0.7505], ["O", 0.4469, 0.7682, 0.8886], ["O", 0.861, 0.5753, 0.7299], ["Ta", 0.2057, 0.9918, 0.9349], ["O", 0.6701, 0.2303, 0.7156], ["Ta", 0.3828, 0.7972, 0.8512], ["Y", 0.3161, 0.4976, 0.9314], ["O", 0.9293, 0.4489, 0.842], ["O", 0.9916, 0.016, 0.6599], ["O", 0.0165, 0.4975, 0.785], ["O", 0.1958, 0.7901, 0.7891], ["O", 0.8284, 0.1627, 0.6596], ["Ta", 0.992, 0.1827, 0.6898], ["O", 0.8186, 0.6576, 0.961], ["N", 0.8923, 0.8612, 0.757], ["O", 0.5029, 0.0292, 0.9663], ["O", 0.8299, 0.6497, 0.6609], ["O", 0.5073, 0.5188, 0.9632], ["O", 0.8676, 0.8979, 0.8713], ["Ta", 0.1663, 0.2289, 0.8074], ["O", 0.9845, 0.7248, 0.8393], ["N", 0.1618, 0.3289, 0.662], ["O", 0.0207, 0.7901, 0.9127], ["Ta", 0.9896, 0.6007, 0.9244], ["O", 0.2147, 0.6642, 0.7154], ["Y", 0.8611, 0.8806, 0.9238], ["Y", 0.7937, 0.9704, 0.8313], ["Ta", 0.8991, 0.0414, 0.7506], ["O", 0.3153, 0.1471, 0.963], ["O", 0.1583, 0.8275, 0.9637], ["Ta", 0.6552, 0.4993, 0.9336], ["O", 0.6085, 0.2081, 0.7857], ["O", 0.3479, 0.6819, 0.961], ["O", 0.2795, 0.201, 0.8445], ["O", 0.4373, 0.6999, 0.7622], ["O", 0.1477, 0.8381, 0.6609], ["O", 0.6748, 0.3084, 0.6579], ["Ta", 0.079, 0.6403, 0.8171], ["Y", 0.2092, 0.5096, 0.7561], ["N", 0.3138, 0.4773, 0.7116], ["Y", 0.4944, 0.9002, 0.9304], ["Y", 0.5105, 0.9273, 0.7674], ["O", 0.9241, 0.2941, 0.8903]]}, "structure_after_r2scan": {"lattice_angstrom": [[9.228, 5.328, 0.0], [-9.228, 5.328, 0.0], [0.0, 0.0, 44.018]], "sites_fractional": [["Si", 0.0013, 0.5001, 0.6226], ["Si", 0.1624, 0.8328, 0.6236], ["Si", 0.9977, 0.0005, 0.6218], ["Si", 0.167, 0.331, 0.6221], ["Si", 0.333, 0.6663, 0.6232], ["Si", 0.3308, 0.1655, 0.6232], ["Si", 0.5019, 0.4968, 0.624], ["Si", 0.6651, 0.8327, 0.6235], ["Si", 0.4989, 0.9992, 0.6225], ["Si", 0.6669, 0.3291, 0.6221], ["Si", 0.8315, 0.6618, 0.6243], ["Si", 0.8312, 0.1648, 0.6206], ["C", 0.167, 0.6676, 0.6088], ["C", 0.3317, 0.9989, 0.6094], ["C", 0.1656, 0.1651, 0.6078], ["C", 0.3347, 0.4996, 0.6093], ["C", 0.4985, 0.8323, 0.6088], ["C", 0.4996, 0.3309, 0.6086], ["C", 0.6666, 0.6653, 0.6097], ["C", 0.8311, 0.9984, 0.6079], ["C", 0.665, 0.1632, 0.6076], ["C", 0.8338, 0.4985, 0.6088], ["C", 0.9962, 0.8315, 0.6091], ["C", 0.9997, 0.3323, 0.6084], ["Si", 0.1669, 0.6672, 0.5658], ["Si", 0.333, 0.9998, 0.5659], ["Si", 0.1666, 0.1664, 0.5653], ["Si", 0.3339, 0.5, 0.5659], ["Si", 0.4995, 0.8329, 0.5657], ["Si", 0.4997, 0.333, 0.5658], ["Si", 0.6666, 0.6662, 0.5662], ["Si", 0.8326, 0.9993, 0.5652], ["Si", 0.6661, 0.1658, 0.565], ["Si", 0.8336, 0.5002, 0.5657], ["Si", 0.9989, 0.8326, 0.5659], ["Si", 0.0, 0.3332, 0.5653], ["C", 0.1667, 0.5, 0.5512], ["C", 0.3333, 0.8333, 0.5512], ["C", 0.1667, 1.0, 0.5512], ["C", 0.3333, 0.3333, 0.5512], ["C", 0.5, 0.6667, 0.5512], ["C", 0.5, 0.1667, 0.5512], ["C", 0.6667, 0.5, 0.5512], ["C", 0.8333, 0.8333, 0.5512], ["C", 0.6667, 1.0, 0.5512], ["C", 0.8333, 0.3333, 0.5512], ["C", 0.0, 0.6667, 0.5512], ["C", 0.0, 0.1667, 0.5512], ["Si", 0.1667, 0.5, 0.5082], ["Si", 0.3333, 0.8333, 0.5082], ["Si", 0.1667, 1.0, 0.5082], ["Si", 0.3333, 0.3333, 0.5082], ["Si", 0.5, 0.6667, 0.5082], ["Si", 0.5, 0.1667, 0.5082], ["Si", 0.6667, 0.5, 0.5082], ["Si", 0.8333, 0.8333, 0.5082], ["Si", 0.6667, 1.0, 0.5082], ["Si", 0.8333, 0.3333, 0.5082], ["Si", 0.0, 0.6667, 0.5082], ["Si", 0.0, 0.1667, 0.5082], ["C", 0.1667, 0.6667, 0.4938], ["C", 0.3333, 0.0, 0.4938], ["C", 0.1667, 0.1667, 0.4938], ["C", 0.3333, 0.5, 0.4938], ["C", 0.5, 0.8333, 0.4938], ["C", 0.5, 0.3333, 0.4938], ["C", 0.6667, 0.6667, 0.4938], ["C", 0.8333, 0.0, 0.4938], ["C", 0.6667, 0.1667, 0.4938], ["C", 0.8333, 0.5, 0.4938], ["C", 0.0, 0.8333, 0.4938], ["C", 0.0, 0.3333, 0.4938], ["Si", 0.1667, 0.6667, 0.451], ["Si", 0.3333, 0.0, 0.451], ["Si", 0.1667, 0.1667, 0.451], ["Si", 0.3333, 0.5, 0.451], ["Si", 0.5, 0.8333, 0.451], ["Si", 0.5, 0.3333, 0.451], ["Si", 0.6667, 0.6667, 0.451], ["Si", 0.8333, 0.0, 0.451], ["Si", 0.6667, 0.1667, 0.451], ["Si", 0.8333, 0.5, 0.451], ["Si", 0.0, 0.8333, 0.451], ["Si", 0.0, 0.3333, 0.451], ["C", 1.0, 0.5, 0.4368], ["C", 0.1667, 0.8333, 0.4368], ["C", 0.0, 0.0, 0.4368], ["C", 0.1667, 0.3333, 0.4368], ["C", 0.3333, 0.6667, 0.4368], ["C", 0.3333, 0.1667, 0.4368], ["C", 0.5, 0.5, 0.4368], ["C", 0.6667, 0.8333, 0.4368], ["C", 0.5, 1.0, 0.4368], ["C", 0.6667, 0.3333, 0.4368], ["C", 0.8333, 0.6667, 0.4368], ["C", 0.8333, 0.1667, 0.4368], ["Si", 1.0, 0.5, 0.3938], ["Si", 0.1667, 0.8333, 0.3938], ["Si", 0.0, 0.0, 0.3938], ["Si", 0.1667, 0.3333, 0.3938], ["Si", 0.3333, 0.6667, 0.3938], ["Si", 0.3333, 0.1667, 0.3938], ["Si", 0.5, 0.5, 0.3938], ["Si", 0.6667, 0.8333, 0.3938], ["Si", 0.5, 1.0, 0.3938], ["Si", 0.6667, 0.3333, 0.3938], ["Si", 0.8333, 0.6667, 0.3938], ["Si", 0.8333, 0.1667, 0.3938], ["C", 0.1667, 0.6667, 0.3794], ["C", 0.3333, 0.0, 0.3794], ["C", 0.1667, 0.1667, 0.3794], ["C", 0.3333, 0.5, 0.3794], ["C", 0.5, 0.8333, 0.3794], ["C", 0.5, 0.3333, 0.3794], ["C", 0.6667, 0.6667, 0.3794], ["C", 0.8333, 0.0, 0.3794], ["C", 0.6667, 0.1667, 0.3794], ["C", 0.8333, 0.5, 0.3794], ["C", 0.0, 0.8333, 0.3794], ["C", 0.0, 0.3333, 0.3794], ["H", 0.1667, 0.6667, 0.3551], ["H", 0.3333, 0.0, 0.3551], ["H", 0.1667, 0.1667, 0.3551], ["H", 0.3333, 0.5, 0.3551], ["H", 0.5, 0.8333, 0.3551], ["H", 0.5, 0.3333, 0.3551], ["H", 0.6667, 0.6667, 0.3551], ["H", 0.8333, 0.0, 0.3551], ["H", 0.6667, 0.1667, 0.3551], ["H", 0.8333, 0.5, 0.3551], ["H", 0.0, 0.8333, 0.3551], ["H", 0.0, 0.3333, 0.3551], ["Si", 0.999, 0.5032, 0.0001], ["Si", 0.1664, 0.8312, 0.0008], ["Si", 0.0037, 0.998, 0.9984], ["Si", 0.1707, 0.3358, 0.9979], ["Si", 0.3363, 0.6697, 0.9984], ["Si", 0.3309, 0.1639, 0.9996], ["Si", 0.5012, 0.5036, 0.9999], ["Si", 0.6669, 0.8376, 0.9959], ["Si", 0.4989, 0.0032, 0.0013], ["Si", 0.6657, 0.3369, 0.0001], ["Si", 0.8316, 0.6656, 0.9994], ["Si", 0.8342, 0.1683, 0.0071], ["C", 0.1681, 0.6658, 0.014], ["C", 0.3311, 0.9995, 0.0152], ["C", 0.1657, 0.1672, 0.0133], ["C", 0.3343, 0.5023, 0.0137], ["C", 0.5023, 0.8358, 0.0134], ["C", 0.4975, 0.333, 0.0138], ["C", 0.6682, 0.6716, 0.0132], ["C", 0.8355, 0.0005, 0.0125], ["C", 0.6686, 0.1709, 0.0147], ["C", 0.8329, 0.5011, 0.0146], ["C", 0.9988, 0.8314, 0.014], ["C", 0.0023, 0.336, 0.0132], ["Si", 0.1672, 0.6668, 0.0569], ["Si", 0.3321, 0.9994, 0.0574], ["Si", 0.1668, 0.1667, 0.0565], ["Si", 0.3338, 0.5004, 0.0566], ["Si", 0.5001, 0.8326, 0.0564], ["Si", 0.499, 0.3333, 0.0568], ["Si", 0.6666, 0.6679, 0.0564], ["Si", 0.8335, 0.999, 0.0572], ["Si", 0.6667, 0.1677, 0.0581], ["Si", 0.8332, 0.5008, 0.0572], ["Si", 0.9998, 0.8328, 0.0569], ["Si", 0.001, 0.3343, 0.0575], ["C", 0.1667, 0.5, 0.0714], ["C", 0.3333, 0.8333, 0.0714], ["C", 0.1667, 1.0, 0.0714], ["C", 0.3333, 0.3333, 0.0714], ["C", 0.5, 0.6667, 0.0714], ["C", 0.5, 0.1667, 0.0714], ["C", 0.6667, 0.5, 0.0714], ["C", 0.8333, 0.8333, 0.0714], ["C", 0.6667, 1.0, 0.0714], ["C", 0.8333, 0.3333, 0.0714], ["C", 0.0, 0.6667, 0.0714], ["C", 0.0, 0.1667, 0.0714], ["Si", 0.1667, 0.5, 0.1144], ["Si", 0.3333, 0.8333, 0.1144], ["Si", 0.1667, 1.0, 0.1144], ["Si", 0.3333, 0.3333, 0.1144], ["Si", 0.5, 0.6667, 0.1144], ["Si", 0.5, 0.1667, 0.1144], ["Si", 0.6667, 0.5, 0.1144], ["Si", 0.8333, 0.8333, 0.1144], ["Si", 0.6667, 1.0, 0.1144], ["Si", 0.8333, 0.3333, 0.1144], ["Si", 0.0, 0.6667, 0.1144], ["Si", 0.0, 0.1667, 0.1144], ["C", 0.1667, 0.6667, 0.1287], ["C", 0.3333, 0.0, 0.1287], ["C", 0.1667, 0.1667, 0.1287], ["C", 0.3333, 0.5, 0.1287], ["C", 0.5, 0.8333, 0.1287], ["C", 0.5, 0.3333, 0.1287], ["C", 0.6667, 0.6667, 0.1287], ["C", 0.8333, 0.0, 0.1287], ["C", 0.6667, 0.1667, 0.1287], ["C", 0.8333, 0.5, 0.1287], ["C", 0.0, 0.8333, 0.1287], ["C", 0.0, 0.3333, 0.1287], ["Si", 0.1667, 0.6667, 0.1716], ["Si", 0.3333, 0.0, 0.1716], ["Si", 0.1667, 0.1667, 0.1716], ["Si", 0.3333, 0.5, 0.1716], ["Si", 0.5, 0.8333, 0.1716], ["Si", 0.5, 0.3333, 0.1716], ["Si", 0.6667, 0.6667, 0.1716], ["Si", 0.8333, 0.0, 0.1716], ["Si", 0.6667, 0.1667, 0.1716], ["Si", 0.8333, 0.5, 0.1716], ["Si", 0.0, 0.8333, 0.1716], ["Si", 0.0, 0.3333, 0.1716], ["C", 1.0, 0.5, 0.1858], ["C", 0.1667, 0.8333, 0.1858], ["C", 0.0, 0.0, 0.1858], ["C", 0.1667, 0.3333, 0.1858], ["C", 0.3333, 0.6667, 0.1858], ["C", 0.3333, 0.1667, 0.1858], ["C", 0.5, 0.5, 0.1858], ["C", 0.6667, 0.8333, 0.1858], ["C", 0.5, 1.0, 0.1858], ["C", 0.6667, 0.3333, 0.1858], ["C", 0.8333, 0.6667, 0.1858], ["C", 0.8333, 0.1667, 0.1858], ["Si", 1.0, 0.5, 0.2288], ["Si", 0.1667, 0.8333, 0.2288], ["Si", 0.0, 0.0, 0.2288], ["Si", 0.1667, 0.3333, 0.2288], ["Si", 0.3333, 0.6667, 0.2288], ["Si", 0.3333, 0.1667, 0.2288], ["Si", 0.5, 0.5, 0.2288], ["Si", 0.6667, 0.8333, 0.2288], ["Si", 0.5, 1.0, 0.2288], ["Si", 0.6667, 0.3333, 0.2288], ["Si", 0.8333, 0.6667, 0.2288], ["Si", 0.8333, 0.1667, 0.2288], ["C", 0.1667, 0.6667, 0.2431], ["C", 0.3333, 0.0, 0.2431], ["C", 0.1667, 0.1667, 0.2431], ["C", 0.3333, 0.5, 0.2431], ["C", 0.5, 0.8333, 0.2431], ["C", 0.5, 0.3333, 0.2431], ["C", 0.6667, 0.6667, 0.2431], ["C", 0.8333, 0.0, 0.2431], ["C", 0.6667, 0.1667, 0.2431], ["C", 0.8333, 0.5, 0.2431], ["C", 0.0, 0.8333, 0.2431], ["C", 0.0, 0.3333, 0.2431], ["H", 0.1667, 0.6667, 0.2674], ["H", 0.3333, 0.0, 0.2674], ["H", 0.1667, 0.1667, 0.2674], ["H", 0.3333, 0.5, 0.2674], ["H", 0.5, 0.8333, 0.2674], ["H", 0.5, 0.3333, 0.2674], ["H", 0.6667, 0.6667, 0.2674], ["H", 0.8333, 0.0, 0.2674], ["H", 0.6667, 0.1667, 0.2674], ["H", 0.8333, 0.5, 0.2674], ["H", 0.0, 0.8333, 0.2674], ["H", 0.0, 0.3333, 0.2674], ["Y", 0.5214, 0.6869, 0.6953], ["O", 0.0633, 0.9869, 0.8128], ["Y", 0.1691, 0.9244, 0.7667], ["N", 0.235, 0.5794, 0.8404], ["O", 0.7746, 0.0221, 0.7797], ["O", 0.7008, 0.6558, 0.9096], ["Ta", 0.4214, 0.3396, 0.8723], ["O", 0.1107, 0.0411, 0.9046], ["N", 0.5991, 0.4453, 0.7702], ["O", 0.0839, 0.1099, 0.7159], ["Y", 0.7053, 0.4524, 0.6948], ["Y", 0.7839, 0.6177, 0.8648], ["N", 0.335, 0.1671, 0.7851], ["N", 0.8054, 0.4685, 0.9071], ["Ta", 0.0844, 0.3762, 0.8638], ["Ta", 0.3533, 0.3381, 0.6874], ["O", 0.3966, 0.0093, 0.7463], ["O", 0.3273, 0.967, 0.9119], ["N", 0.5019, 0.4864, 0.6639], ["Y", 0.3066, 0.8741, 0.6973], ["N", 0.7017, 0.1371, 0.8431], ["Y", 0.856, 0.2532, 0.8038], ["O", 0.6619, 0.352, 0.9634], ["Ta", 0.4984, 0.2387, 0.759], ["O", 0.9935, 0.5055, 0.9631], ["O", 0.0613, 0.1941, 0.7726], ["Ta", 0.6669, 0.0709, 0.6912], ["O", 0.007, 0.9798, 0.9615], ["O", 0.5244, 0.8945, 0.7127], ["N", 0.3366, 0.894, 0.8464], ["Y", 0.5135, 0.5788, 0.8035], ["N", 0.0175, 0.337, 0.712], ["O", 0.1203, 0.5479, 0.9038], ["O", 0.4656, 0.2957, 0.7168], ["N", 0.5434, 0.4969, 0.85], ["O", 0.6793, 0.6458, 0.7193], ["N", 0.0435, 0.2303, 0.8346], ["O", 0.5623, 0.795, 0.8289], ["O", 0.2934, 0.4056, 0.7955], ["O", 0.6797, 0.8569, 0.9588], ["Y", 0.9669, 0.8422, 0.6924], ["O", 0.756, 0.7062, 0.8014], ["O", 0.3311, 0.6644, 0.6612], ["O", 0.6603, 0.838, 0.6604], ["O", 0.3213, 0.1727, 0.6603], ["O", 0.5056, 0.0054, 0.6605], ["Ta", 0.7304, 0.2228, 0.8811], ["O", 0.4746, 0.3849, 0.9145], ["O", 0.6535, 0.0648, 0.9056], ["N", 0.8076, 0.0277, 0.7116], ["O", 0.1363, 0.8744, 0.7202], ["Y", 0.1249, 0.9291, 0.8608], ["O", 0.019, 0.5025, 0.6598], ["Ta", 0.1562, 0.4977, 0.6886], ["Y", 0.4831, 0.1212, 0.8293], ["O", 0.2581, 0.382, 0.8829], ["O", 0.1775, 0.3481, 0.9615], ["O", 0.558, 0.2555, 0.8718], ["Ta", 0.7652, 0.6353, 0.7563], ["O", 0.4289, 0.7231, 0.8947], ["O", 0.8683, 0.5684, 0.7358], ["Ta", 0.1974, 0.9861, 0.9352], ["O", 0.6665, 0.2068, 0.7159], ["Ta", 0.4015, 0.7609, 0.854], ["Y", 0.3263, 0.5001, 0.9297], ["O", 0.9438, 0.4273, 0.8432], ["O", 0.9919, 0.0111, 0.6592], ["O", 0.0284, 0.4687, 0.7875], ["O", 0.1932, 0.7534, 0.7879], ["O", 0.8281, 0.1608, 0.6592], ["Ta", 0.9958, 0.1783, 0.6878], ["O", 0.8194, 0.6505, 0.9616], ["N", 0.9131, 0.8608, 0.7519], ["O", 0.5062, 0.0282, 0.9659], ["O", 0.8308, 0.6512, 0.662], ["O", 0.5104, 0.5128, 0.9627], ["O", 0.8722, 0.8549, 0.8668], ["Ta", 0.1833, 0.2061, 0.8066], ["O", 0.0016, 0.7011, 0.8414], ["N", 0.1647, 0.3274, 0.6619], ["O", 0.023, 0.7748, 0.9119], ["Ta", 0.997, 0.5889, 0.9246], ["O", 0.2141, 0.6521, 0.7175], ["Y", 0.8585, 0.8757, 0.9218], ["Y", 0.8203, 0.9145, 0.8229], ["Ta", 0.9164, 0.0352, 0.7478], ["O", 0.3127, 0.1426, 0.9625], ["O", 0.1617, 0.8244, 0.9635], ["Ta", 0.6612, 0.4915, 0.9349], ["O", 0.6145, 0.1789, 0.7846], ["O", 0.3471, 0.677, 0.9611], ["O", 0.294, 0.1773, 0.8456], ["O", 0.4467, 0.6924, 0.7672], ["O", 0.1513, 0.8363, 0.6605], ["O", 0.6737, 0.3177, 0.6584], ["Ta", 0.0956, 0.6157, 0.8189], ["Y", 0.2249, 0.5127, 0.757], ["N", 0.3186, 0.4708, 0.7116], ["Y", 0.4794, 0.8895, 0.9307], ["Y", 0.5324, 0.9242, 0.7634], ["O", 0.9292, 0.2696, 0.891]]}, "definitions": "The barrier for holes is the channel's valence edge less the insulator's, and that for electrons is the insulator's conduction edge less the channel's. By our own rule, the glass's valence edge passes over one filled level for every 20 anions, which in oxides usually puts it 0.2 to 0.7 eV under the highest, and with nitrogen can put it further. Its conduction edge passes over up to as many empty levels that are spread over fewer than ten atoms.", "run_times": ["r²SCAN and HSE06 on the channel's crystal (8 atoms): 8 s on 16 vCPUs (Intel Xeon).", "melt, quench and vibrations of the glass with PET-MAD, 6 runs (96 atoms): 1,763 to 1,909 s each on 4 vCPUs (AMD EPYC).", "r²SCAN relaxation of the glass in the DFT code, 6 runs (96 atoms): 224 to 986 s each on 16 vCPUs (Intel Xeon).", "levels of the glass in the DFT code, once with HSE06 and twice with dielectric-dependent PBE0, 6 runs (96 atoms): 315 to 488 s each on 16 vCPUs (Intel Xeon).", "melt and quench of the insulator on the channel with PET-MAD, 10 runs (269 atoms): 802 to 1,471 s each on 16 vCPUs (AMD EPYC, Intel Xeon).", "r²SCAN relaxation of the stack in the DFT code, 10 runs (365 atoms): 210 to 545 s each on 16 vCPUs (Intel Xeon)."]}